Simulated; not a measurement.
{"formula": "MgNbIrZn", "space_group": "F-43m", "property": "elastic stiffness", "method": {"name": "r²SCAN, from the stresses under strains of about 1% with the atoms relaxed, at 0 K", "program": "dft", "known_error": "In our tests of r²SCAN on semiconductors and insulators without moments, the bulk modulus was typically 6% from the measured one (167 crystals), and the shear modulus 4%, mostly too high (57). The strained cells have tetrahedra with Blöchl's correction."}, "notes": ["The constants are the independent ones, in Voigt's notation.", "The first three moduli are a polycrystal's, as Hill's means of Reuss's and Voigt's bounds, and they give the sound speeds and the Debye temperature. The hydrostatic bulk modulus is a single crystal's, in the limit of zero pressure. The minimum conductivity is Cahill's estimate of what vibrations alone would carry in the same solid fully disordered, at high temperature, and isn't the crystal's.", "An elastically stable crystal can still have unstable vibrations.", "The values leave out spin–orbit coupling.", "The remaining notes are on the crystal's structure and ground state.", "In an intermetallic compound, boride, carbide or silicide of a transition metal, the gap in r²SCAN can be too wide as well as too narrow."], "caution": "Some of these results are doubtful; see the notes after them.", "structure": {"cell": {"a": 6.298}, "sites": [["Mg", "4a", 0, 0, 0], ["Nb", "4b", 0.5, 0.5, 0.5], ["Ir", "4c", 0.25, 0.25, 0.25], ["Zn", "4d", 0.75, 0.75, 0.75]], "relaxed_in": "r²SCAN", "starting_structure": "a calculated one from the Open Quantum Materials Database"}, "values": {"bulk_modulus_GPa": 168, "shear_modulus_GPa": 61.1, "young_modulus_GPa": 163, "poisson_ratio": 0.34, "elastically_stable": true, "elastic_constants_GPa": {"C11": 207, "C12": 149, "C44": 99.9}, "density_g_per_cm3": 9.97, "hydrostatic_bulk_modulus_GPa": 168, "bulk_modulus_bounds_GPa": [168, 168], "shear_modulus_bounds_GPa": [50.6, 71.6], "universal_anisotropy_index": 2.1, "bulk_over_shear_modulus": 2.75, "young_moduli_along_x_y_z_GPa": [82.5, 82.5, 82.5], "linear_compressibilities_along_x_y_z_per_TPa": [1.98, 1.98, 1.98], "longitudinal_sound_speed_km_per_s": 5.0, "transverse_sound_speed_km_per_s": 2.48, "mean_sound_speed_km_per_s": 2.78, "debye_temperature_K": 331, "minimum_lattice_thermal_conductivity_W_per_m_K": 0.89}, "ground_state": {"method": "r²SCAN", "program": "dft", "energy_above_hull_meV_per_atom": 50, "magnetic_order": "none"}, "notes_on_the_results": {"notes": ["The crystal is so anisotropic that its polycrystal's shear modulus, and what follows from that, is only a rough guide."]}, "run_times": {"this_property": ["r²SCAN relaxation in a fixed cell for the elastic constants, 2 runs (4 atoms, 17×17×17 k-mesh, 4 steps): 11 to 25 s each on 16 vCPUs."]}}